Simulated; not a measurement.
{"formula": "SrFeO2Br", "space_group": "C2/m", "property": "band gap", "method": {"name": "HSE06, without phonons or spin–orbit coupling", "program": "dft", "known_error": "In our tests on 44 magnetic insulators of 3d metals, HSE06 missed the measured gap, mostly an edge of absorption, by 0.7 eV on average, and was usually too wide."}, "notes": ["Whether the gap is direct is judged in the zone of the magnetic cell, which is twice as large as the crystal's primitive cell and folds its bands.", "Excitations within a partly filled d shell can absorb light far below this gap.", "The remaining notes are on the crystal's structure and ground state.", "r²SCAN+U can choose the wrong magnetic order, or give one to a crystal that really has none."], "caution": "The crystal's structure or ground state is in some doubt; see the notes after the results.", "values": {"band_gap_eV": 3.64, "gap_type": "direct", "least_direct_gap_eV": 3.64, "sizes_of_the_largest_moments_within_atomic_spheres_μB": {"Fe": 3.87, "O": 0.12}}, "structure": {"cell": {"a": 10.238, "b": 3.959, "c": 9.675, "beta": 102.49}, "sites": [["Sr", "4i", 0.1024, 0, 0.2764], ["Fe", "4i", 0.3622, 0, 0.9996], ["O", "4i", 0.183, 0, 0.0432], ["O", "4i", 0.4783, 0, 0.8573], ["Br", "4i", 0.1629, 0, 0.6241]], "relaxed_in": "r²SCAN+U (U = 2.5 eV on Fe)", "starting_structure": "a calculated one, made by putting other elements into a structure from the Materials Project or the Crystallography Open Database and relaxing it with the learned potential PET-OMat"}, "ground_state": {"method": "r²SCAN+U", "program": "dft", "energy_above_hull_meV_per_atom": 19, "band_gap_eV": 2.65, "magnetic_order": "antiferromagnetic"}, "notes_on_the_results": {"notes": ["The remaining notes are on the crystal's structure and ground state.", "In its magnetic order, a distortion shifts atoms by up to 0.01 Å, which is averaged out in the structure that is given."]}, "run_times": {"this_property": ["HSE06 single point with band energies (20 atoms, 24 k-points, bands at 4 k-points, spin-polarised): 2.0 min on 16 vCPUs (Intel Xeon)."]}}